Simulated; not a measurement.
{"formula": "Ca4IrBi", "space_group": "C2/c", "property": "magnetic ground state among collinear orders", "method": {"name": "r²SCAN", "program": "dft", "known_error": "On metals with no moment on V to Ni or in an f shell in our tests, it told rightly whether a magnet has a net moment or is an antiferromagnet in 4 of 7, gave moments to 7 of 18 that have no magnetic order, and made weak magnets' moments several times too large. Its competing phases and elements may have used any of our builds. Put on one zero, their energies agreed within 0.13 meV per atom in nine of ten, but about one magnetic run in fifty ended in another state."}, "notes": ["The moments are spins alone, and a site's is that within a sphere whose radius is about 0.4 of its atom's shortest bond.", "The values with spin–orbit coupling rest on a further run, with no atom moved and the spins started along c. All the others leave it out.", "The polarisation is averaged over about 0.1 eV."], "caution": "Some of these results are doubtful; see the notes after them.", "structure": {"cell": {"a": 9.386, "b": 14.015, "c": 6.319, "beta": 117.31}, "sites": [["Ca", "8f", 0.1122, 0.1655, 0.0735], ["Ca", "8f", 0.2237, 0.4386, 0.317], ["Ir", "4e", 0, 0.0009, 0.25], ["Bi", "4e", 0, 0.6348, 0.25]], "relaxed_in": "r²SCAN", "starting_structure": "a calculated one from the Alexandria database"}, "values": {"magnetic_order": "ferromagnetic", "kind_of_order_is_decided_in_this_method": false, "net_moment_μB_per_formula_unit": 0.2, "magnetisation_T": 0.013, "site_moments_μB": {"Ir": 0.03}, "spin_polarisation_at_fermi_level_percent": 11, "with_spin_orbit": {"net_spin_moment_μB_per_formula_unit": 0.24}, "without_it_on_the_same_k_points": {"net_spin_moment_μB_per_formula_unit": 0.22}, "list_of_orders": [{"order": "parallel spins", "energy_meV_per_magnetic_atom": -13.1}, {"order": "no moments", "energy_meV_per_magnetic_atom": 0}]}, "ground_state": {"method": "r²SCAN", "program": "dft", "energy_above_hull_meV_per_atom": 36}, "notes_on_the_results": {"notes": ["By their coarse meshes of k-points, the list's energies can be several meV off.", "The magnetic order is undecided, since a rougher run with opposed spins, which are slight within the atomic spheres, ended near or below parallel spins and wasn't followed up. The values are for the lowest of the other states. DFT often gives a metal weak moments that the real one lacks, so this one's may not be real.", "No state is clearly lower than this one, of those found from eight collinear starts. The list's distances and energies, per Ir, are from rougher runs with fewer k-points, on the structure relaxed from parallel spins. With the two compared states relaxed and with the full k-points, the best other state lies 15.2 meV per Ir higher. Most of the moment lies outside the spheres of the atoms that count as magnetic, so these energies aren't couplings between those atoms' spins. One rougher run, whose opposed spins are slight within the atomic spheres, ended 0.2 meV per Ir above parallel spins, and isn't counted among the other states. So parallel spins may lead by less or not at all."]}}